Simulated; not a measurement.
{"material": "amorphous SiO₂/largely crystalline HfO₂ with an oxide layer of 75% B and 25% P", "family": "dipole layers between amorphous silica and largely crystalline hafnia", "design": {"dopant": "P", "codopant": "B", "share": 75}, "added_cations_1e14_per_cm2": {"B": 5.44, "P": 1.81}, "method": "Learned potentials made this structure. NEP89 quenched the two films, and PET-MAD relaxed them, and then, with every mass set to 25 u, melted the middle of the stack at 5000 K, held it at 3200 K for 4.5 ps, cooled it to 1400 K in 9 ps and then to 100 K, and relaxed it. r²SCAN at 500 eV (PAW, Γ point, dipole correction) then relaxed it for up to 12 steps, towards 0.12 eV/Å. Atoms tagged 0 stayed where the potentials put them, and those tagged 2 moved as one body. The undoped stacks' and crystalline oxides' values were calculated beforehand in the DFT code, with the same PAW files. A threshold shift is the vacuum step of a blank, which is the same stack with a layer of HfO₂, less this stack's. In trials with P alone, no chain of bonds joined the silica to the hafnia in 3 of 16 cells. The shift of such a cell is that of two separate faces with the oxide between them, and not of a bonded gate stack.", "check_against_measurements": "This method missed its check: for six elements, differences between mean shifts were 0.32 V off, where 0.25 was allowed and predicting no change gives 0.44. That supports a large change's direction, and not its size. The other quantities are unchecked. No measured shift was compared for B. No measured shift was compared for P.", "limits": "There is no silicon channel, gate metal or fixed charge, and the layer was put at the interface by hand. The potentials have no explicit long-range electrostatics. PET-MAD's energies favour large dipoles more than r²SCAN's do, so it probably exaggerates differences between layers. The slab's free faces can set its gap. The melt's height is fixed by an assumed volume for each oxide, which the added thickness mostly repeats.", "note": "This is one small glass. Its step scatters from glass to glass by 0.6 to 1.2 V, depending on the layer, so only the mean of many is a prediction. A state's shares are as the DFT code divides it among the atoms, and another division would give other shares.", "zero_of_the_shifts": "The blank only adds HfO₂ to HfO₂, which should shift nothing, yet its vacuum step lies 0.26 ± 0.05 V from that of the stack with no layer, for an unknown cause. So the zero of these shifts is unsure by about that much, and those from the blank were mostly more negative than the measured ones.", "threshold_shift_of_all_cells_V": {"mean": -0.31, "standard_error": 0.099, "cells": 124, "mean_from_the_stack_with_no_layer": -0.061}, "r2SCAN": {"vacuum_step_hafnia_less_silica_eV": -1.694, "slab_gap_eV": 3.984, "highest_filled_state_shares": {"Si": 0.0, "O": 0.94, "Hf": 0.03, "B": 0.03, "P": 0.0}, "lowest_empty_state_shares": {"Si": 0.01, "O": 0.44, "Hf": 0.55, "B": 0.0, "P": 0.0}, "threshold_shift_V": 0.089, "largest_force_left_eV_per_angstrom": 0.113, "dopants": {"B": {"effective_coordination_number": 2.97, "oxygen_bond_angstrom": 1.365, "share_of_its_oxygens_on_Si": 0.53, "share_of_its_oxygens_on_Hf": 0.2}, "P": {"effective_coordination_number": 3.92, "oxygen_bond_angstrom": 1.536, "share_of_its_oxygens_on_Si": 0.14, "share_of_its_oxygens_on_Hf": 0.57}}, "Si_O_Si_bridges": 43, "oxygens_on_one_Si": 10, "O_O_bonds": 0}, "structure_from_the_learned_potentials": {"cell_angstrom": [10.5, 10.5, 29.0], "elements": "Si Si O O Si O O Si O Si Si Si O O O O Si Si O O O O Si O O O O O Si O Si O O O O O Si O Si O Si O O O O O O O O O Si O Si Si Si Si O Si O O O O O Si Si O O O O O O Si O Hf O Hf O O O O O O O O O Hf O Hf Hf O O O O O O Hf Hf O Hf Hf O O O O O O Hf Hf O Hf Hf Hf O O Hf O Hf O O Hf O Hf O O Hf Hf O Hf O O O O O O Hf O O O O Hf O Hf O O B O O B O B O O O O O P O B O O O B B P O O", "tags": "0110000100011010001011010101101001010110101110000001011100011110110101012221211111212112122112121111211222211121222122222222121122211122112211111111111111111111111111", "positions_angstrom": [[4.136, 7.156, 6.268], [6.416, 0.724, 13.749], [8.25, 1.696, 10.855], [8.192, 3.64, 8.586], [0.783, 10.255, 5.92], [3.46, 0.611, 8.952], [5.888, 6.121, 8.487], [3.696, 8.213, 11.702], [10.328, 5.417, 7.865], [1.398, 2.364, 6.414], [1.23, 7.497, 5.839], [5.618, 8.256, 14.09], [7.845, 1.26, 13.246], [1.045, 3.868, 5.99], [2.451, 2.808, 9.593], [9.166, 0.664, 8.785], [3.33, 0.616, 7.345], [4.938, 7.411, 8.884], [4.884, 8.605, 12.689], [4.761, 0.127, 6.806], [8.255, 4.978, 13.915], [6.616, 7.035, 13.732], [5.347, 4.935, 7.465], [0.137, 8.442, 11.957], [4.253, 4.158, 8.374], [6.372, 9.72, 14.336], [7.31, 9.97, 7.021], [1.618, 6.375, 9.441], [10.038, 7.074, 11.315], [4.71, 5.647, 6.149], [8.548, 3.145, 10.07], [0.608, 2.029, 7.795], [0.932, 1.259, 5.285], [1.017, 0.687, 10.057], [3.703, 7.352, 7.827], [2.863, 4.993, 10.807], [5.804, 9.42, 7.089], [4.747, 3.208, 10.878], [8.134, 6.564, 13.554], [8.168, 1.87, 6.64], [10.476, 1.559, 9.188], [9.794, 10.191, 6.516], [5.37, 1.113, 12.604], [6.219, 1.744, 15.056], [4.043, 4.72, 15.34], [0.265, 6.257, 5.396], [1.03, 7.616, 7.469], [5.348, 8.243, 6.021], [2.071, 10.156, 6.938], [5.714, 8.797, 8.593], [7.937, 3.423, 7.013], [10.163, 2.959, 9.963], [8.584, 0.428, 7.263], [2.532, 1.268, 10.132], [3.624, 3.874, 9.868], [1.555, 8.907, 12.558], [6.418, 3.913, 6.836], [10.377, 4.962, 6.303], [2.784, 7.264, 5.411], [4.334, 7.484, 10.402], [0.632, 5.843, 11.473], [7.991, 3.917, 11.411], [9.57, 3.102, 13.222], [0.256, 6.779, 8.634], [4.322, 2.293, 12.185], [8.642, 6.737, 12.015], [2.973, 2.084, 6.715], [9.716, 7.345, 9.714], [0.846, 8.879, 5.069], [8.988, 7.614, 14.409], [8.918, 4.305, 6.058], [8.359, 2.483, 12.304], [3.595, 0.297, 23.867], [10.214, 7.295, 22.404], [6.081, 2.046, 22.103], [8.819, 5.357, 19.782], [6.078, 5.545, 22.111], [7.125, 5.859, 18.817], [0.26, 3.365, 16.365], [4.793, 4.062, 20.187], [2.261, 2.332, 18.054], [4.733, 0.224, 20.313], [0.829, 9.043, 22.111], [9.58, 7.239, 20.247], [0.827, 5.546, 22.117], [0.737, 7.278, 18.097], [9.835, 1.702, 17.867], [2.302, 2.046, 23.495], [5.99, 0.175, 18.738], [8.843, 3.794, 23.872], [8.804, 2.051, 21.908], [7.277, 8.76, 18.7], [10.062, 0.345, 20.353], [3.557, 2.052, 21.911], [4.784, 7.259, 20.238], [10.214, 3.795, 22.4], [3.294, 1.967, 19.678], [10.41, 9.014, 18.48], [1.016, 3.805, 18.371], [8.949, 1.92, 19.808], [6.079, 9.044, 22.108], [2.11, 7.285, 19.947], [7.604, 3.489, 19.547], [3.555, 9.043, 21.915], [3.592, 3.795, 23.87], [8.801, 5.544, 21.915], [2.3, 5.544, 23.5], [3.191, 9.052, 19.748], [2.521, 7.899, 17.429], [8.994, 9.174, 19.757], [2.3, 9.044, 23.499], [3.406, 6.458, 16.229], [8.843, 0.298, 23.862], [8.842, 7.295, 23.874], [7.55, 9.044, 23.496], [2.24, 3.859, 20.064], [10.218, 0.296, 22.395], [6.402, 3.794, 23.921], [3.552, 5.544, 21.914], [7.551, 2.046, 23.492], [3.592, 7.294, 23.868], [4.967, 0.296, 22.397], [6.404, 0.297, 23.921], [1.152, 3.794, 23.927], [3.263, 5.574, 19.766], [7.549, 5.544, 23.498], [2.538, 7.558, 12.714], [5.952, 3.992, 18.55], [1.154, 0.296, 23.922], [1.152, 7.297, 23.931], [6.401, 7.296, 23.924], [5.087, 2.057, 18.514], [2.165, 5.381, 17.94], [2.283, 0.224, 19.713], [4.964, 3.795, 22.396], [8.804, 9.041, 21.913], [10.09, 3.655, 20.176], [1.848, 6.222, 15.096], [0.83, 2.047, 22.108], [4.964, 7.293, 22.398], [4.716, 9.123, 18.287], [5.825, 7.402, 18.592], [4.69, 5.746, 17.984], [7.579, 0.464, 19.877], [9.768, 8.025, 15.436], [2.633, 9.459, 11.395], [2.168, 4.152, 13.954], [1.368, 5.165, 14.391], [10.132, 5.45, 18.359], [0.425, 10.227, 14.882], [6.874, 3.383, 16.783], [10.172, 7.251, 16.42], [0.452, 1.038, 15.487], [7.136, 0.858, 17.159], [1.282, 9.919, 13.83], [10.119, 2.007, 16.374], [3.038, 1.454, 11.661], [9.495, 4.375, 13.745], [0.033, 5.142, 14.114], [8.679, 2.058, 15.665], [4.232, 3.188, 13.509], [1.705, 5.702, 10.606], [3.5, 4.05, 14.305], [7.185, 2.028, 16.211], [10.057, 9.396, 15.437], [4.721, 7.755, 15.343]]}, "structure_after_r2SCAN": {"cell_angstrom": [10.5, 10.5, 29.0], "elements": "Si Si O O Si O O Si O Si Si Si O O O O Si Si O O O O Si O O O O O Si O Si O O O O O Si O Si O Si O O O O O O O O O Si O Si Si Si Si O Si O O O O O Si Si O O O O O O Si O Hf O Hf O O O O O O O O O Hf O Hf Hf O O O O O O Hf Hf O Hf Hf O O O O O O Hf Hf O Hf Hf Hf O O Hf O Hf O O Hf O Hf O O Hf Hf O Hf O O O O O O Hf O O O O Hf O Hf O O B O O B O B O O O O O P O B O O O B B P O O", "tags": "0110000100011010001011010101101001010110101110000001011100011110110101012221211111212112122112121111211222211121222122222222121122211122112211111111111111111111111111", "positions_angstrom": [[4.136, 7.156, 6.268], [6.573, 0.679, 13.682], [8.306, 1.708, 10.834], [8.192, 3.64, 8.586], [0.783, 10.255, 5.92], [3.46, 0.611, 8.952], [5.888, 6.121, 8.487], [3.788, 8.122, 11.715], [10.328, 5.417, 7.865], [1.398, 2.364, 6.414], [1.23, 7.497, 5.839], [5.748, 8.202, 14.097], [8.011, 1.211, 13.198], [1.045, 3.868, 5.99], [2.466, 2.81, 9.622], [9.166, 0.664, 8.785], [3.33, 0.616, 7.345], [4.938, 7.411, 8.884], [4.994, 8.466, 12.694], [4.761, 0.127, 6.806], [8.435, 4.934, 13.95], [6.769, 6.98, 13.847], [5.347, 4.935, 7.465], [0.232, 8.413, 11.902], [4.253, 4.158, 8.374], [6.499, 9.673, 14.262], [7.31, 9.97, 7.021], [1.622, 6.384, 9.45], [10.071, 7.053, 11.308], [4.71, 5.647, 6.149], [8.59, 3.168, 10.063], [0.608, 2.029, 7.795], [0.932, 1.259, 5.285], [1.036, 0.694, 10.075], [3.703, 7.352, 7.827], [2.885, 4.99, 10.801], [5.804, 9.42, 7.089], [4.797, 3.192, 10.84], [8.286, 6.526, 13.635], [8.168, 1.87, 6.64], [10.487, 1.549, 9.188], [9.794, 10.191, 6.516], [5.519, 1.083, 12.546], [6.453, 1.676, 15.018], [4.276, 4.666, 15.287], [0.265, 6.257, 5.396], [1.03, 7.616, 7.469], [5.348, 8.243, 6.021], [2.071, 10.156, 6.938], [5.714, 8.797, 8.593], [7.937, 3.423, 7.013], [10.199, 2.971, 9.939], [8.584, 0.428, 7.263], [2.557, 1.271, 10.138], [3.647, 3.87, 9.87], [1.658, 8.802, 12.521], [6.418, 3.913, 6.836], [10.377, 4.962, 6.303], [2.784, 7.264, 5.411], [4.39, 7.409, 10.406], [0.635, 5.799, 11.459], [8.077, 3.92, 11.432], [9.723, 3.084, 13.18], [0.256, 6.779, 8.634], [4.439, 2.243, 12.139], [8.714, 6.756, 12.086], [2.973, 2.084, 6.715], [9.707, 7.321, 9.719], [0.846, 8.879, 5.069], [9.161, 7.531, 14.525], [8.918, 4.305, 6.058], [8.491, 2.472, 12.285], [4.007, 0.04, 23.817], [10.626, 7.037, 22.354], [6.493, 1.788, 22.054], [9.192, 5.081, 19.747], [6.49, 5.287, 22.061], [7.489, 5.616, 18.836], [0.573, 3.188, 16.329], [5.176, 3.806, 20.165], [2.614, 2.068, 18.019], [5.144, -0.04, 20.252], [1.241, 8.786, 22.062], [10.015, 6.982, 20.136], [1.239, 5.288, 22.067], [0.99, 7.04, 18.17], [10.12, 1.502, 17.8], [2.714, 1.788, 23.446], [6.363, -0.071, 18.668], [9.255, 3.536, 23.822], [9.216, 1.793, 21.858], [7.66, 8.518, 18.651], [10.443, 0.111, 20.309], [3.969, 1.795, 21.862], [5.174, 7.027, 20.181], [10.626, 3.537, 22.351], [3.684, 1.713, 19.63], [10.775, 8.831, 18.464], [1.407, 3.575, 18.34], [9.336, 1.678, 19.769], [6.491, 8.786, 22.058], [2.468, 7.002, 20.012], [7.989, 3.247, 19.527], [3.967, 8.785, 21.865], [4.004, 3.537, 23.82], [9.213, 5.286, 21.866], [2.712, 5.286, 23.45], [3.55, 8.765, 19.63], [2.827, 7.739, 17.61], [9.354, 8.953, 19.723], [2.712, 8.786, 23.449], [3.652, 6.334, 16.263], [9.255, 0.04, 23.812], [9.254, 7.037, 23.824], [7.961, 8.786, 23.446], [2.63, 3.62, 20.016], [10.629, 0.038, 22.345], [6.814, 3.536, 23.872], [3.964, 5.286, 21.864], [7.963, 1.788, 23.442], [4.004, 7.036, 23.819], [5.379, 0.038, 22.348], [6.816, 0.039, 23.872], [1.564, 3.536, 23.878], [3.64, 5.35, 19.742], [7.961, 5.286, 23.449], [2.61, 7.438, 12.673], [6.333, 3.776, 18.55], [1.566, 0.038, 23.872], [1.564, 7.039, 23.882], [6.813, 7.038, 23.874], [5.455, 1.825, 18.483], [2.521, 5.177, 17.913], [2.693, -0.034, 19.702], [5.376, 3.537, 22.346], [9.215, 8.783, 21.864], [10.495, 3.395, 20.134], [2.046, 6.135, 15.186], [1.241, 1.789, 22.058], [5.376, 7.035, 22.348], [5.115, 8.869, 18.208], [6.216, 7.158, 18.531], [5.053, 5.525, 17.942], [7.966, 0.23, 19.784], [9.989, 7.868, 15.546], [2.754, 9.388, 11.411], [2.353, 4.109, 13.959], [1.553, 5.102, 14.439], [10.472, 5.157, 18.309], [0.653, 10.056, 14.908], [7.213, 3.198, 16.778], [10.365, 7.058, 16.519], [0.707, 0.875, 15.441], [7.431, 0.639, 17.038], [1.437, 9.763, 13.818], [10.398, 1.854, 16.323], [3.14, 1.404, 11.645], [9.674, 4.336, 13.755], [0.218, 5.084, 14.162], [8.967, 1.908, 15.597], [4.396, 3.127, 13.471], [1.718, 5.683, 10.6], [3.692, 3.998, 14.27], [7.473, 1.856, 16.151], [10.366, 9.215, 15.559], [4.852, 7.725, 15.356]]}, "run_times": ["melt and quench of 2 cells with the learned potential PET-MAD, 64 runs (166 atoms): 1,981 to 5,864 s each on 4 vCPUs (AMD EPYC, Intel Xeon).", "r²SCAN relaxation, 127 runs (166 atoms): 99 to 917 s each on 16 vCPUs (AMD EPYC, Intel Xeon).", "HSE06 single point, 4 runs (166 atoms): 399 to 1,049 s each on 16 vCPUs (AMD EPYC, Intel Xeon)."]}